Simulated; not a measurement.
{"series": "added HCl (4/9 for each (1×1) cell), on H-ended (111) faces of the class: group IV", "what_changes": "the material, and with it the slab's cell and thickness", "about": "These values are gathered from the members' own records, and the series may have further members that aren't given here. A pair of members is compared in the methods that have both. The methods disagree on it if two put it in opposite orders, each by more than any stated margin, and it's otherwise too close to tell if one is within that margin. Signs are counted likewise. A percentage is null where the mean size is within the margin. Agreement between methods doesn't show that they're right.", "quantities": [{"quantity": "the mean energy of HCl(g) → HCl(surface, split or whole), in eV", "methods_and_checks": ["r²SCAN+rVV10, on the lowest structures that a search on learned potentials and DFT's relaxations found. A mean or a change counts from the starting surface. RPBE, rev-vdW-DF2 and HSE06 are single points on the r²SCAN+rVV10 structures and lattice, and of those only rev-vdW-DF2 has dispersion. The cell keeps the untreated lattice, so a modified layer can be strained. Energies have no zero-point, thermal or spin–orbit terms, and none is a barrier. Against measurements, r²SCAN+rVV10 overbound atoms on metals by a mean 12% of their bonds (28% for halogens), where RPBE erred by 5%, and its shifts of levels were off by 38%. Both missed our marks. No binding energy was checked on a semiconductor."], "members": [{"member": "Ge(111), with one H on each top Ge atom, at 3.2 per nm²", "note": "Back bonds broken in the cell: 4. Added atoms that lie beneath a neighbour: 1. Atoms other than H, N, O, S and halogens that lie over 1.2 Å from the starting places that they best match: 2 Ge (up to 4.3 Å; 2 lifted by over 1.5 Å, and at most 3.7). Still whole: 0 of the 4 HCl.", "r²SCAN+rVV10": -0.28, "RPBE": 0.03, "rev-vdW-DF2": -0.25, "HSE06": -0.09}, {"member": "Si(111), with one H on each top Si atom, at 3.5 per nm²", "note": "Back bonds broken in the cell: 5. Added atoms that lie beneath a neighbour: 0. Atoms other than H, N, O, S and halogens that lie over 1.2 Å from the starting places that they best match: 2 Si (up to 4.4 Å; 2 lifted by over 1.5 Å, and at most 3.3). Still whole: 0 of the 4 HCl. New bonds among the surface's own atoms: 1 Si–Si.", "r²SCAN+rVV10": -0.7, "RPBE": -0.34, "rev-vdW-DF2": -0.65, "HSE06": -0.5}], "agreement": {"margin": 0.03, "all methods": {"on_each_member's_sign": {"agree": 1, "disagree": 0, "too_close_to_tell": 1}, "on_each_pair's_order": {"agree": 1, "disagree": 0}}, "RPBE against r²SCAN+rVV10": {"on_each_member's_sign": {"agree": 1, "disagree": 0, "too_close_to_tell": 1}, "on_each_pair's_order": {"agree": 1, "disagree": 0}, "mean_difference": 0.335, "mean_absolute_difference_as_percent_of_the_mean_size": 68.4, "mean_absolute_difference_in_changes_between_members_as_percent_of_their_mean_size": 11.9}, "rev-vdW-DF2 against r²SCAN+rVV10": {"on_each_member's_sign": {"agree": 2, "disagree": 0}, "on_each_pair's_order": {"agree": 1, "disagree": 0}, "mean_difference": 0.04, "mean_absolute_difference_as_percent_of_the_mean_size": 8.2, "mean_absolute_difference_in_changes_between_members_as_percent_of_their_mean_size": 4.8}, "HSE06 against r²SCAN+rVV10": {"on_each_member's_sign": {"agree": 2, "disagree": 0}, "on_each_pair's_order": {"agree": 1, "disagree": 0}, "mean_difference": 0.195, "mean_absolute_difference_as_percent_of_the_mean_size": 39.8, "mean_absolute_difference_in_changes_between_members_as_percent_of_their_mean_size": 2.4}}}, {"quantity": "the rise of the vacuum level over the slab's inside, in eV", "methods_and_checks": ["r²SCAN+rVV10, on the lowest structures that a search on learned potentials and DFT's relaxations found. A mean or a change counts from the starting surface. RPBE, rev-vdW-DF2 and HSE06 are single points on the r²SCAN+rVV10 structures and lattice, and of those only rev-vdW-DF2 has dispersion. The cell keeps the untreated lattice, so a modified layer can be strained. Energies have no zero-point, thermal or spin–orbit terms, and none is a barrier. Against measurements, r²SCAN+rVV10 overbound atoms on metals by a mean 12% of their bonds (28% for halogens), where RPBE erred by 5%, and its shifts of levels were off by 38%. Both missed our marks. No binding energy was checked on a semiconductor. A rebuilt layer's shift of levels depends on the structure that its search ended in, which all the methods share. In 76 such layers a second search moved it by a mean 22% (0.24 eV) in r²SCAN+rVV10, and by up to 2 eV, with a change of sign. It moved 78 plain overlayers' shifts by a mean 4%, and seven of those by 0.05 to 0.5 eV."], "members": [{"member": "Ge(111), with one H on each top Ge atom, at 3.2 per nm²", "r²SCAN+rVV10": 0.53, "RPBE": 0.51, "rev-vdW-DF2": 0.49, "HSE06": 0.56}, {"member": "Si(111), with one H on each top Si atom, at 3.5 per nm²", "r²SCAN+rVV10": 0.45, "RPBE": 0.45, "rev-vdW-DF2": 0.44, "HSE06": 0.49}], "agreement": {"margin": 0.03, "all methods": {"on_each_member's_sign": {"agree": 2, "disagree": 0}, "on_each_pair's_order": {"agree": 1, "disagree": 0}}, "RPBE against r²SCAN+rVV10": {"on_each_member's_sign": {"agree": 2, "disagree": 0}, "on_each_pair's_order": {"agree": 1, "disagree": 0}, "mean_difference": -0.01, "mean_absolute_difference_as_percent_of_the_mean_size": 2.0, "mean_absolute_difference_in_changes_between_members_as_percent_of_their_mean_size": 25.0}, "rev-vdW-DF2 against r²SCAN+rVV10": {"on_each_member's_sign": {"agree": 2, "disagree": 0}, "on_each_pair's_order": {"agree": 1, "disagree": 0}, "mean_difference": -0.025, "mean_absolute_difference_as_percent_of_the_mean_size": 5.1, "mean_absolute_difference_in_changes_between_members_as_percent_of_their_mean_size": 37.5}, "HSE06 against r²SCAN+rVV10": {"on_each_member's_sign": {"agree": 2, "disagree": 0}, "on_each_pair's_order": {"agree": 1, "disagree": 0}, "mean_difference": 0.035, "mean_absolute_difference_as_percent_of_the_mean_size": 7.1, "mean_absolute_difference_in_changes_between_members_as_percent_of_their_mean_size": 12.5}}}]}